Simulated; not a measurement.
{"formula": "Cd3ZnO4", "space_group": "Pmn2_1", "property": "point defect", "of": {"defect": "interstitial H"}, "method": {"name": "DD-RSH-CAM supercell at one k-point, with the atoms held where r²SCAN left them after a search in PBEsol, and corrected for its size", "program": "VASP 6.6.1, with our DFT code for the band gap and the permittivities, and pydefect 0.10.1 for the correction", "known_error": "Hydrogen's levels were 0.13 eV from measured ones on average in eight semiconductors."}, "notes": ["Only its likeliest places were calculated, so a lower one may have been missed. Only the nearest neighbours are listed, so longer bonds may be left out.", "The remaining notes are on the crystal's structure and ground state.", "The gap of an oxide of Zn, Cd, In or tetravalent Sn in r²SCAN is often half the real one."], "caution": "Some of these results are doubtful; see the notes after them.", "values": {"host_band_gap_eV": 1.91, "stable_charges": [1, 0], "transition_levels": [{"charges": "+1/0", "above_valence_band_eV": 1.9, "below_conduction_band_eV": 0.01, "kind": "shallow donor"}]}, "structure": {"cell": {"a": 7.052, "b": 6.117, "c": 5.57}, "sites": [["Cd", "2a", 0, 0.1581, 0], ["Cd", "4b", 0.2477, 0.3307, 0.498], ["Zn", "2a", 0, 0.8292, 0.4963], ["O", "2a", 0, 0.1361, 0.6028], ["O", "2a", 0, 0.8259, 0.1433], ["O", "4b", 0.233, 0.6771, 0.6003]], "relaxed_in": "r²SCAN", "starting_structure": "a calculated one from the Alexandria database"}, "ground_state": {"method": "r²SCAN", "program": "our DFT code", "energy_above_hull_meV_per_atom": 62, "magnetic_order": "none"}, "notes_on_the_results": {"notes": ["Those differ slightly, which adds to the error of any difference between the runs, and can by itself fail a check.", "Charges from +1 to −1 were calculated, in a supercell of 64 atoms whose images lie 10.9 Å apart. There, at one mean-value k-point, away from Γ, VASP relaxed eleven defect structures with PBEsol, and then, with r²SCAN, the best at each charge that the defect held. A relaxation stops, often at its first step in the second functional, once it is predicted to gain under 4 meV more in the first or 8 meV in the second, and that gain is counted. One that runs out of steps may have up to 50 meV left. The size correction (after Kumagai and Oba) uses a static permittivity of 10.8 to 11.8 by axis, from our DFT code's perturbation theory with r²SCAN. That functional gives this crystal a direct gap of only 0.27 eV, so the permittivity is a rough one, from a coarse k-mesh that avoids the points of high symmetry.", "VASP then ran DD-RSH-CAM on two of the defect's structures and on the perfect cell, with the atoms held. Those are the states that were stable in r²SCAN or might become so, and the hybrid hasn't tested any other charge. The valence-band top is the perfect cell's highest level, moved by r²SCAN's step from its k-point to the true top, and the gap of 1.9 eV is DD-RSH-CAM's by our DFT code. DD-RSH-CAM's share of exact exchange falls from 100% at short range to 14% at long range, which is the inverse of the crystal's electronic permittivity, and is half way between at 0.4 Å.", "As the Fermi level rises through the gap, the defect's charge goes from +1 to 0. (+1/0) is shallow: no deeper state of its electron was found, and a hydrogen-like model with a calculated band mass of 0.11 free-electron masses binds it by roughly 0.012 eV. No negative state was found to be stable in the gap.", "Counting from the valence-band top, the study from r²SCAN's energies, in HSE06's gap of 1.3 eV, has (+1/0) shallow, about 0.012 eV from the conduction-band bottom by a hydrogen-like model.", "At a charge of +1, it has 1 O at 0.98 Å.", "In DD-RSH-CAM some of the charge is in a band at a charge of 0, so that state is left out.", "These further numbers aren't settled. A state at a charge of 0 isn't counted, since some of the charge is in a band. If it is counted, then by DD-RSH-CAM's own states, at +1 and 0, (+1/0) lies 0.48 eV inside the conduction band. The energy of so spread an electron depends on the cell. At its one k-point, the perfect crystal's lowest empty level lies 0.94 eV above the conduction-band bottom, and the electron gains up to 0.27 eV by exchange with itself.", "A shallow level's depth isn't the hybrid's own, since the model takes its mass and permittivity from the study in r²SCAN. In our tests on nine oxides of Zn, Cd or main-group metals, DD-RSH-CAM's gap was always wider than the measured one, by 0.7 eV on average. So this gap may be too wide, and levels may lie nearer one edge or both than is given."]}, "run_times": {"this_property": ["Our DFT code, r²SCAN DFPT permittivity and Born charges with their ground state (16 atoms, 160 k-points, 990-point k-mesh for the density and further k-points of its own for the field's response): 2.2 min on 16 vCPUs (AMD EPYC).", "Our DFT code, RPA@r²SCAN dielectric matrix at one q-point with its ground state (16 atoms, 2 k-points, 1,002 empty bands, 150 eV screening cutoff): 21 s on 16 vCPUs (AMD EPYC).", "Our DFT code, DD-RSH-CAM single point (16 atoms, 64 k-points): 3.0 min on 16 vCPUs (AMD EPYC).", "Our DFT code, r²SCAN single point (16 atoms, 48 k-points): 9 s on 4 vCPUs (AMD EPYC 9R45).", "Our DFT code, HSE06 single point (16 atoms, 64 k-points): 3.6 min on 16 vCPUs (AMD EPYC 7R43).", "Our DFT code, r²SCAN single point with band energies (16 atoms, 72 k-points, bands at 4 k-points): 23 s on 4 vCPUs (Intel Xeon 6975P-C).", "Our DFT code, r²SCAN DFPT permittivity and Born charges with their ground state (16 atoms, 36 k-points): 8.4 min on 4 vCPUs (AMD EPYC 9R45).", "Our DFT code, r²SCAN DFPT Γ-point phonons with their ground state (16 atoms, 36 k-points): 23 min on 16 vCPUs (AMD EPYC).", "pydefect, finite-size charge corrections, 12 runs: 1 to 3 s each on 4 vCPUs (AMD EPYC), summing to 25 s.", "Its runs, timed or not, include those on the perfect crystal, and the semilocal search for the defect's structures."]}}